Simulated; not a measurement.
{"formula": "Ca2PtZn3Ga4", "space_group": "P-4m2", "property": "electric field gradients and quadrupole couplings", "method": {"name": "r²SCAN", "program": "dft", "known_error": "These runs use's own PAW data, which differ from the ground state's."}, "notes": ["The gradients are for atoms at rest. Vzz is the tensor's principal value of largest size. A coupling is the size of eQVzz/h, for the isotope's tabulated quadrupole moment Q (Stone, IAEA, INDC(NDS)-0833, 2021). A site's number counts its element's sites in the structure's order.", "Spin–orbit coupling is left out, which can move the gradients at and beside Pt. In our tests it moved some heavy elements' by next to nothing, and Bi's in Bi₂Se₃ by over half.", "We haven't compared a gradient at Pt with measurement, so the known error doesn't cover it."], "caution": "Some of these results are doubtful; see the notes after them.", "values": {"sites": {"Ca": {"Vzz_1e21_V_per_m2": 0.5, "asymmetry": 0.94, "isotope": "43Ca", "quadrupole_coupling_size_MHz": 0.49, "highest_NQR_line_MHz": 0.095}, "Pt": {"Vzz_1e21_V_per_m2": -5.58, "asymmetry": 0.0, "Vzz_axis": "along c"}, "Zn1": {"Vzz_1e21_V_per_m2": 0.3, "asymmetry": 0.0, "isotope": "67Zn", "quadrupole_coupling_size_MHz": 0.895, "highest_NQR_line_MHz": 0.268}, "Zn2": {"Vzz_1e21_V_per_m2": -1.12, "asymmetry": 0.46, "isotope": "67Zn", "quadrupole_coupling_size_MHz": 3.31, "highest_NQR_line_MHz": 0.957}, "Ga1": {"Vzz_1e21_V_per_m2": -4.91, "asymmetry": 0.0, "isotope": "69Ga", "quadrupole_coupling_size_MHz": 20.3, "highest_NQR_line_MHz": 10.2}, "Ga2": {"Vzz_1e21_V_per_m2": -4.79, "asymmetry": 0.0, "isotope": "69Ga", "quadrupole_coupling_size_MHz": 19.8, "highest_NQR_line_MHz": 9.9}, "Ga3": {"Vzz_1e21_V_per_m2": 2.75, "asymmetry": 0.76, "isotope": "69Ga", "quadrupole_coupling_size_MHz": 11.4, "highest_NQR_line_MHz": 6.22}}}, "structure": {"cell": {"a": 4.187, "c": 10.687}, "sites": [["Ca", "2g", 0, 0.5, 0.2458], ["Pt", "1a", 0, 0, 0], ["Zn", "1b", 0.5, 0.5, 0], ["Zn", "2g", 0, 0.5, 0.6379], ["Ga", "1c", 0.5, 0.5, 0.5], ["Ga", "1d", 0, 0, 0.5], ["Ga", "2g", 0, 0.5, 0.8683]], "relaxed_in": "r²SCAN", "starting_structure": "a calculated one from the Alexandria database"}, "ground_state": {"method": "r²SCAN", "program": "dft", "energy_above_hull_meV_per_atom": 50, "magnetic_order": "none"}, "notes_on_the_results": {"notes": ["By Löwdin's projections in the DFT code, Pt's d orbitals hold 9.07 electrons, and dxy + dx²−y² − (dxz + dyz)/2 − dz² is 0.00, with z along the axis of Vzz. These counts move charge from anions to cations, so they compare only between sites with like neighbours, and to about 0.03 electron. A positive imbalance makes Vzz more positive, but uneven p orbitals, which aren't counted, often outweigh it.", "The gradient at Pt is what is left of large parts that cancel.", "At Ca, Zn1, Zn2, Ga1, Ga2 and Ga3, a coarser mesh of k-points may change the gradient by up to a quarter, or by 0.04 × 10²¹ V/m² where it is small.", "Where the asymmetry is near 1, Vzz's sign and axis say little."]}, "run_times": {"this_property": ["r²SCAN single point with electric field gradients (10 atoms, 2,250 k-points): 3.2 min on 4 vCPUs (Intel Xeon).", "r²SCAN single point with electric field gradients on a coarser k-mesh as a check (10 atoms, 968 k-points): 52 s on 4 vCPUs (Intel Xeon).", "r²SCAN single point (10 atoms, 486 k-points): 45 s on 4 vCPUs (AMD EPYC).", "Together these used 19 vCPU-minutes."]}}